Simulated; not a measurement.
{"formula": "MgNiPd2", "space_group": "P4/mmm", "property": "Bader charges", "method": {"name": "r²SCAN, with Bader's analysis of the density", "program": "our DFT code", "known_error": "In our tests on over 100 crystals, our DFT code's and VASP's mean charges of an element differed by 0.01 e in the median, and by about 0.3 e at most, in perchlorates, where our DFT code's match a calculation with all the electrons."}, "notes": ["A Bader charge is not an oxidation state: in a salt it's usually smaller, and in an alloy it also counts how the atoms share the space.", "Our own script averages the atoms' charges, and gives any maximum of the density on a bond between two like atoms of a non-metal or metalloid to those atoms.", "Electrons between the atoms, as in an electride, count as an atom's unless the density has a maximum there.", "The remaining notes are on the crystal's structure and ground state.", "r²SCAN can give a metal moments that are too large, or that the real one lacks, and can choose the wrong order."], "values": {"mean_charges_e": {"Mg": 1.6, "Ni": 0.12, "Pd": -0.86}, "mean_basin_volumes_Å3": {"Mg": 5.1, "Ni": 12.2, "Pd": 19.4}}, "structure": {"cell": {"a": 4.286, "c": 3.053}, "sites": [["Mg", "1a", 0, 0, 0], ["Ni", "1c", 0.5, 0.5, 0], ["Pd", "2e", 0, 0.5, 0.5]], "relaxed_in": "r²SCAN", "starting_structure": "a calculated one from the Alexandria database"}, "ground_state": {"method": "r²SCAN", "program": "our DFT code", "energy_above_hull_meV_per_atom": 94, "magnetic_order": "antiferromagnetic"}, "run_times": {"this_property": ["Our DFT code, r²SCAN single point with Bader charges (8 atoms, 1,872 k-points, spin-polarised): 54 s on 16 vCPUs (Intel Xeon)."]}}